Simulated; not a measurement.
{"formula": "CuMnVS4", "space_group": "Imma", "property": "orbital make-up of the electronic states", "method": {"name": "r²SCAN, with Löwdin's projections of the states", "program": "our DFT code", "known_error": "In our tests on 61 crystals, our DFT code and VASP agreed within 0.05 eV on a centre and 1 point on a share nine times in ten, but another choice of orbitals often changes a share by 10 to 60% of itself, and typically moves a centre by 0.1 eV, or by 0.3 for an early metal's d and 0.7 for a metal's p."}, "notes": ["Our DFT code projects the states on free atoms' orbitals, made orthogonal by Löwdin's method, and our own script averages over energy, so counts and shares are approximate.", "A shell's centre is the mean energy of the middle 80% of its filled states, over all its element's atoms, and its marks are the means around their 10% and 90% points. Its count includes its share of the bonds, so a formally empty shell has one too.", "Energies are from the Fermi level, and states are counted down to −12 eV, or −17 for V 3d and S 3p. A shell may have gaps between its marks, so its centre is a mean and needn't be a level. Weight in a distant band can pull a mark far out, and the centre too.", "Densities of states are of both spins, and are converged to about 5%, except beside narrow peaks and in dips. Those at the Fermi level are averaged over about 0.1 eV, so beside a steep edge they take in its tail.", "The rest of the states lies in shells that aren't named, such as most elements' outer s, or in no orbital, as between the atoms. Most metals' empty p shells aren't projected on, so their neighbours' counts and shares take in part of that weight.", "The remaining notes are on the crystal's structure and ground state.", "Without a U, r²SCAN can turn an insulating sulfide or selenide with moments into a metal, as r²SCAN did GaV₄S₈ in our tests, though most such metals had no gap in HSE06 either.", "r²SCAN can give a metal moments that are too large, or that the real one lacks, and can choose the wrong order."], "values": {"filled_shells": {"Cu 3d": {"electrons_per_atom": 9.6, "centre_eV": -2.59, "lower_mark_eV": -4.4, "upper_mark_eV": -1.3}, "Mn 3d": {"electrons_per_atom": 5.2, "centre_eV": -3.78, "lower_mark_eV": -5.4, "upper_mark_eV": -1.8}, "V 3d": {"electrons_per_atom": 3.7, "centre_eV": -2.29, "lower_mark_eV": -6.1, "upper_mark_eV": -0.4}, "S 3p": {"electrons_per_atom": 4.7, "centre_eV": -3.84, "lower_mark_eV": -5.9, "upper_mark_eV": -1.4}}, "states_at_the_fermi_level_per_eV_per_atom": 0.32, "mean_states_per_eV_per_atom_in_ranges_from_the_fermi_level": {"−1.5 to 0 eV": 0.53, "−0.3 to 0 eV": 0.32, "0 to 0.3 eV": 0.31, "0 to 1.5 eV": 0.48}, "shares_at_the_fermi_level_percent": {"S 3p": 43, "V 3d": 33, "Mn 3d": 10, "Cu 3d": 10, "the rest": 4}, "states_at_the_fermi_level_per_eV_per_atom_of_its_element": {"Cu 3d": 0.21, "Mn 3d": 0.22, "V 3d": 0.73, "S 3p": 0.24}}, "structure": {"cell": {"a": 6.812, "b": 7.051, "c": 10}, "sites": [["Cu", "4e", 0, 0.25, 0.6289], ["Mn", "4a", 0, 0, 0], ["V", "4c", 0.25, 0.25, 0.25], ["S", "8h", 0, 0.011, 0.241], ["S", "8i", 0.2371, 0.25, 0.0073]], "relaxed_in": "r²SCAN", "starting_structure": "a calculated one from the Alexandria database"}, "ground_state": {"method": "r²SCAN", "program": "our DFT code", "energy_above_hull_meV_per_atom": 0, "magnetic_order": "ferromagnetic"}, "notes_on_the_results": {"notes": ["Within 1.5 eV of the Fermi level the density of states, per eV and atom and averaged over about 0.1 eV, is highest (1.12) at the lower end of that range. Within 1.5 eV of the Fermi level it is lowest (0.29) at +0.25 eV."]}, "run_times": {"this_property": ["Our DFT code, r²SCAN single point with density of states (14 atoms, 7×7×7 k-mesh, 14×14×14 k-mesh for the density of states, spin-polarised): 2.3 min on 16 vCPUs (AMD EPYC)."]}}